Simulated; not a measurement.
{"material": "amorphous Si₄₂B₂₁Al₂₀P₁₇ oxide", "family": "silicate glasses and oxynitrides", "design": {"base": "Si", "second": "Al", "second_percent": 20, "third": "P", "third_percent": 17, "fourth": "B", "fourth_percent": 21, "nitrogen": 0}, "nominal_atomic_percent": {"Al": 6.94, "B": 7.29, "O": 65.28, "P": 5.9, "Si": 14.58}, "method": "One cell of this glass, which learned potentials quenched from the melt and DFT then relaxed. One cell's values scatter about the glass's. Springs kept the hot anions from pairing. So fast a quench leaves more disorder than a real glass has, and the composition may really crystallise or unmix. VASP then calculated the cells in r²SCAN+rVV10 at one k-point, without spin. A cell counts as relaxed if no force is over 0.15 eV/Å. A learned potential proposes how the ions follow a strain or a field, and directions in which it slides are pinned. That can leave one cell's modulus a fifth too high. The moduli are Voigt's averages, an upper bound. Neighbours are counted within 1.32 times the cation's usual distance to its three nearest anions, and their means are over the cations. The mean bond length averages each kind of bond's median. The formation energy is from the elements' crystals and molecules, whose runs had their own cutoff and k-meshes, with no correction. The electrons' responses are plain r²SCAN's. The spectrum is of independent electrons on a finer mesh, with the empty bands raised by HSE06's shift. Tauc's line is fitted where α is 30,000 to 200,000 per cm, and no gap is given where it ends well below the cells' lowest transitions. The index is at 633 nm, from ε∞ in a finite field, with that spectrum's dispersion.", "check_against_measurements": {"summary": "Against measurements on dense films and bulk glasses of oxides and oxynitrides, this method's mean error, and its root-mean-square error in a change, were: density 1% low and 5% (45 cases); Young's modulus 18% low and 21% (29 cases); index 1% high and 3% (34 cases); dielectric constant κ 3% low and 37% (76 cases); Tauc gap 13% low and 23% (31 cases, and 1 with no value). Over amorphous materials of all sorts, they were 1% high and 2% for 50 bond lengths, and 1% high and 13% for 53 coordination numbers. No formation energy or thermal conductivity was compared.", "properties": {"density": {"bar": "met", "least_change_taken_as_resolved": "12%"}, "Young's modulus": {"bar": "missed, with an error in a change of 21% (23% among films), against a bar of 11% and 64% for predicting no change", "least_change_taken_as_resolved": "26%"}, "refractive index": {"bar": "missed, with an error in a change of 4.1% among films, against a bar of 3.5% and 19% for predicting no change", "least_change_taken_as_resolved": "7%"}, "dielectric constant κ": {"bar": "missed, with an error in a change of 37% (45% among films), against a bar of 15% and 90% for predicting no change", "least_change_taken_as_resolved": "57%"}, "Tauc gap": {"bar": "missed, with an error in a change of 23%, against a bar of 9% and 39% for predicting no change", "least_change_taken_as_resolved": "26%"}, "mean bond length": {"bar": "missed, with an error in a change of 2.7% among films, against a bar of 2% and 22% for predicting no change", "least_change_taken_as_resolved": "4%"}, "mean coordination number": {"bar": "missed, with an error in a change of 13% (15% among films), against a bar of 10% and 69% for predicting no change", "least_change_taken_as_resolved": "17%"}}}, "atoms_in_the_cell": {"Al": 7, "B": 7, "O": 64, "P": 6, "Si": 14}, "density_g_per_cm3": 2.443, "youngs_modulus_gpa": 63.671, "mean_coordination": 3.853, "mean_bond_length_angstrom": 1.595, "formation_energy_ev_per_atom": -2.78, "bulk_modulus_gpa": 32.935, "shear_modulus_gpa": 27.03, "failures": [], "structure_from_the_learned_potential": {"cubic_cell_side_angstrom": 10.854, "positions_angstrom": {"Al": [[8.851, 9.373, 8.262], [4.144, 10.197, 0.108], [10.345, 5.179, 5.616], [8.31, 3.241, 9.644], [3.429, 2.102, 1.307], [8.991, 1.907, 2.014], [3.589, 6.472, 2.632]], "B": [[1.924, 0.909, 10.234], [9.429, 0.66, 4.524], [8.525, 7.043, 6.904], [10.404, 7.745, 10.809], [2.138, 5.753, 4.302], [6.958, 5.595, 5.577], [2.968, 7.096, 7.864]], "O": [[0.84, 8.286, 10.832], [9.571, 2.027, 9.971], [0.267, 8.352, 5.257], [1.815, 7.555, 7.106], [3.195, 5.132, 3.753], [2.775, 3.36, 7.559], [7.795, 5.897, 6.593], [8.722, 4.764, 8.911], [2.796, 0.616, 0.453], [10.042, 6.619, 6.767], [10.204, 6.192, 2.251], [4.439, 8.457, 5.302], [2.212, 9.458, 9.112], [3.101, 6.156, 1.005], [2.458, 1.726, 9.296], [0.89, 1.771, 7.395], [4.604, 10.359, 9.299], [7.487, 1.206, 1.223], [3.26, 8.689, 0.313], [5.922, 1.373, 3.113], [3.435, 1.719, 3.039], [7.451, 3.688, 0.201], [5.213, 3.792, 7.375], [10.54, 1.255, 5.118], [5.328, 5.007, 1.011], [9.125, 1.483, 7.235], [6.242, 6.525, 4.905], [9.546, 8.262, 0.883], [6.69, 9.077, 4.276], [1.12, 5.4, 5.056], [3.358, 10.357, 6.853], [9.522, 3.542, 2.157], [8.296, 8.25, 6.194], [6.736, 1.731, 6.402], [4.909, 7.548, 2.898], [8.297, 7.492, 8.361], [5.435, 10.504, 1.284], [8.873, 8.112, 3.51], [3.467, 5.868, 7.369], [2.432, 6.971, 9.358], [9.187, 5.139, 4.342], [9.991, 0.708, 1.138], [7.651, 5.388, 2.213], [4.043, 8.067, 7.964], [8.749, 1.242, 3.561], [4.067, 4.663, 9.606], [0.442, 8.674, 2.722], [10.25, 3.669, 6.404], [2.215, 7.16, 3.781], [7.26, 2.069, 8.762], [7.405, 6.293, 10.606], [2.305, 9.73, 4.399], [10.464, 9.041, 7.73], [6.734, 4.244, 5.322], [7.551, 10.556, 7.735], [4.771, 2.576, 4.997], [0.662, 0.446, 10.129], [0.81, 3.684, 9.153], [5.127, 2.029, 0.84], [10.068, 6.769, 9.965], [4.518, 0.143, 4.674], [9.006, 10.322, 5.046], [9.265, 10.356, 9.787], [2.934, 3.611, 0.825]], "P": [[2.203, 8.251, 10.132], [6.049, 1.042, 1.528], [4.603, 1.472, 3.961], [7.65, 1.217, 7.577], [1.615, 2.75, 8.384], [9.999, 0.656, 10.471]], "Si": [[3.885, 4.493, 8.026], [10.438, 2.126, 6.46], [3.818, 4.878, 0.348], [8.239, 8.952, 4.728], [9.959, 7.793, 2.383], [5.898, 3.142, 6.089], [0.288, 7.914, 6.821], [6.935, 5.084, 0.788], [8.582, 6.242, 9.489], [3.664, 9.589, 8.248], [9.153, 4.995, 2.753], [5.594, 7.87, 4.3], [1.307, 8.501, 4.059], [3.602, 9.808, 5.353]]}}, "structure_relaxed_by_dft": {"cubic_cell_side_angstrom": 10.827, "positions_angstrom": {"Al": [[8.806, 9.338, 8.217], [4.157, 10.14, 0.153], [10.34, 5.158, 5.601], [8.274, 3.211, 9.638], [3.401, 2.08, 1.305], [8.979, 1.911, 1.992], [3.568, 6.483, 2.609]], "B": [[1.919, 0.854, 10.216], [9.417, 0.7, 4.508], [8.505, 7.025, 6.869], [10.366, 7.72, 10.774], [2.149, 5.745, 4.292], [6.939, 5.586, 5.515], [2.964, 7.085, 7.841]], "O": [[0.829, 8.263, 10.793], [9.517, 1.996, 9.985], [0.261, 8.334, 5.23], [1.823, 7.561, 7.073], [3.223, 5.144, 3.746], [2.764, 3.345, 7.572], [7.773, 5.886, 6.538], [8.675, 4.728, 8.885], [2.787, 0.573, 0.473], [10.021, 6.6, 6.736], [10.204, 6.198, 2.239], [4.431, 8.43, 5.294], [2.225, 9.452, 9.107], [3.048, 6.138, 0.999], [2.47, 1.665, 9.275], [0.897, 1.746, 7.405], [4.633, 10.316, 9.32], [7.464, 1.208, 1.239], [3.247, 8.644, 0.332], [5.909, 1.404, 3.125], [3.423, 1.713, 3.039], [7.387, 3.668, 0.202], [5.211, 3.798, 7.354], [10.548, 1.252, 5.117], [5.291, 5.011, 1.044], [9.101, 1.482, 7.212], [6.241, 6.52, 4.83], [9.504, 8.247, 0.868], [6.666, 9.087, 4.252], [1.14, 5.395, 5.056], [3.383, 10.343, 6.854], [9.547, 3.544, 2.066], [8.284, 8.256, 6.18], [6.729, 1.741, 6.373], [4.877, 7.575, 2.858], [8.264, 7.462, 8.33], [5.431, 10.474, 1.335], [8.838, 8.078, 3.501], [3.448, 5.851, 7.346], [2.41, 6.958, 9.327], [9.204, 5.085, 4.31], [9.928, 0.645, 1.148], [7.658, 5.372, 2.199], [4.051, 8.047, 7.958], [8.74, 1.347, 3.579], [4.072, 4.657, 9.593], [0.422, 8.706, 2.705], [10.26, 3.665, 6.424], [2.191, 7.156, 3.733], [7.234, 2.052, 8.737], [7.359, 6.275, 10.572], [2.303, 9.721, 4.396], [10.433, 9.014, 7.717], [6.704, 4.235, 5.265], [7.521, 10.53, 7.686], [4.732, 2.569, 5.004], [0.64, 0.439, 10.12], [0.821, 3.614, 9.202], [5.104, 2.013, 0.849], [10.029, 6.728, 9.945], [4.517, 0.14, 4.658], [8.989, 10.318, 4.984], [9.228, 10.309, 9.745], [2.907, 3.587, 0.816]], "P": [[2.196, 8.23, 10.114], [6.032, 1.045, 1.55], [4.586, 1.473, 3.963], [7.629, 1.215, 7.547], [1.626, 2.71, 8.402], [9.955, 0.619, 10.455]], "Si": [[3.881, 4.484, 8.013], [10.432, 2.117, 6.462], [3.787, 4.862, 0.357], [8.214, 8.947, 4.705], [9.928, 7.796, 2.37], [5.882, 3.144, 6.063], [0.291, 7.9, 6.796], [6.898, 5.073, 0.795], [8.542, 6.211, 9.458], [3.689, 9.573, 8.251], [9.171, 4.977, 2.715], [5.576, 7.872, 4.262], [1.298, 8.503, 4.033], [3.603, 9.788, 5.351]]}}, "run_times": ["melt and quench on the learned potential PET-MAD-S 1.6 (with VASP's single points, to correct its pressure), 6 runs (97 to 101 atoms): 5,599 to 6,544 s each on 4 vCPUs (AMD EPYC).", "r²SCAN+rVV10 relaxation in VASP, 6 runs (97 to 101 atoms): 221 to 1,245 s each on 16 vCPUs (AMD EPYC).", "r²SCAN response to a field in VASP, 4 runs (97 to 101 atoms): 844 to 1,898 s each on 16 vCPUs (AMD EPYC, Intel Xeon).", "r²SCAN+rVV10 force constants in VASP, 4 runs (97 to 101 atoms): 592 to 820 s each on 16 vCPUs (AMD EPYC, Intel Xeon).", "r²SCAN+rVV10 elastic constants in VASP, 6 runs (97 to 101 atoms): 474 to 1,150 s each on 16 vCPUs (AMD EPYC).", "HSE06 levels in VASP, 4 runs (97 to 101 atoms): 59 to 183 s each on 16 vCPUs (AMD EPYC).", "r²SCAN optical spectrum in VASP, 4 runs (97 to 101 atoms): 344 to 690 s each on 16 vCPUs (AMD EPYC).", "r²SCAN response to a field in VASP (again, by damped steps, as the Born charges had missed their sum rule), 3 runs (97 to 101 atoms): 1,078 to 2,713 s each on 16 vCPUs (AMD EPYC, Intel Xeon)."]}